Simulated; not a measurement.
{"formula": "Ba5Re3O15Br", "space_group": "P6_3cm", "property": "Bader charges", "method": {"name": "r²SCAN, with Bader's analysis of the density", "program": "our DFT code", "known_error": "In our tests on over 100 crystals, our DFT code's and VASP's mean charges of an element differed by 0.01 e in the median, and by about 0.3 e at most, in perchlorates, where our DFT code's match a calculation with all the electrons."}, "notes": ["Sites are numbered by element in the order of the structure's list, and are given only where an element's atoms differ by 0.05 e or more.", "A Bader charge is not an oxidation state: in a salt it's usually smaller, and in an alloy it also counts how the atoms share the space.", "Our own script averages the atoms' charges, and gives any maximum of the density on a bond between two like atoms of a non-metal or metalloid to those atoms.", "The values leave out spin–orbit coupling.", "The remaining notes are on the crystal's structure and ground state.", "The gap in r²SCAN is typically 20 to 30% too narrow, by our tests."], "values": {"mean_charges_e": {"Ba": 1.67, "Re": 2.97, "O": -1.1, "Br": -0.79}, "charges_of_unlike_sites_e": {"O1": -0.97, "O2": -1.15, "O3": -1.11}, "mean_basin_volumes_Å3": {"Ba": 23.7, "Re": 10.4, "O": 14.9, "Br": 37.7}}, "structure": {"cell": {"a": 11.018, "c": 7.823}, "sites": [["Ba", "4b", "1/3", "2/3", 0], ["Ba", "6c", 0.2672, 0, 0.2403], ["Re", "6c", 0.3923, 0, 0.7947], ["O", "6c", 0.2994, 0, 0.6154], ["O", "12d", 0.1301, 0.5523, 0.2558], ["O", "12d", 0.1311, 0.3903, 0.9348], ["Br", "2a", 0, 0, 0.472]], "relaxed_in": "r²SCAN", "starting_structure": "a measured one from the Crystallography Open Database"}, "ground_state": {"method": "r²SCAN", "program": "our DFT code", "energy_above_hull_meV_per_atom": 0, "magnetic_order": "none"}, "run_times": {"this_property": ["Our DFT code, r²SCAN single point with Bader charges (48 atoms, 80 k-points): 45 s on 16 vCPUs (AMD EPYC)."]}}